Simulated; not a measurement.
{"fragment": "Cl", "formula": "Cl", "face": "NbSi₂(10-12)", "about": "Part of a network of reactions for the thermal atomic layer deposition of NbSi2 on itself. The slab was cut from the crystal at rev-vdW-DF2's lattice (a = 4.810, c = 6.607 Å), and is 7.6 Å thick, with its lowest 52% of atoms held and Si outermost. In rev-vdW-DF2 it had the lowest surface energy, by only 1 to 3%, of 24 endings of 6 low-index faces that aren't polar, each in its smallest cell, at chemical potentials midway between those of the film's equilibria with its two neighbouring solids. In rev-vdW-DF2's tests of this slab with Cl, CO and an adatom, a finer k-mesh than the energies' moved an energy of adsorption by up to 0.006 eV (0.5%), a wider cell (where the site was the same) by 0.01 eV (1.0%), and more held layers by 0.03 eV (2.5%), where the percentages are of those energies' mean size.", "method": "Plane-wave PAW DFT. rev-vdW-DF2 made the structures and vibrations, from starts that learned potentials proposed, and r²SCAN+rVV10, optB88-vdW and RPBE are single points on those structures. optB88-vdW is close kin to rev-vdW-DF2, so their agreement shows little, and RPBE has no dispersion, so it binds large fragments too weakly. A star marks what is adsorbed. Each fragment is alone in its cell on a clean face, where a film that grows is crowded and rough. Energies are electronic, with no zero-point energy unless they say so. The slab is Nb27Si60, with its lowest 45 atoms held, in a cell of 1.53 nm² by 22.5 Å, with a dipole correction. Its k-mesh is 2×2 shifted for structures and 3×3 shifted for energies, which are extrapolated from a Gaussian smearing of 0.2 eV. Each energy had a search for lower electronic states. rev-vdW-DF2's also tested for a magnet, and the other methods have spin only where it found one. Free molecules and solids were relaxed in rev-vdW-DF2 too, in cells and meshes of their own, and each method has one cutoff for them and the slab. Atoms count as bonded within 1.22 times the sum of their covalent radii plus 0.1 Å, and hollows of different stacking aren't told apart. Wavenumbers are with the slab held still, so by the reduced mass the stretch of a bond to one of its atoms is too low, by up to about half where that atom is much the lighter.", "search": "The learned potential PET-MAD relaxed 32 starts, which were made by docking it at random sites. Another learned potential relaxed 48 more starts. DFT relaxed 3 of the proposed structures.", "known_errors": ["Against 9 binding energies of H, O and small molecules on Ru, Rh and Ir, derived from measurements, the mean absolute error was 0.33 eV (29% of the mean size) in rev-vdW-DF2, 0.49 (43%) in r²SCAN+rVV10, 0.33 (29%) in optB88-vdW and 0.29 (25%) in RPBE. In rev-vdW-DF2, all of them were too strong. RPBE's error is mostly that of NH₃ and two alkanes, which it binds too weakly or not at all. In rev-vdW-DF2, 7 differences between them of over 0.2 eV (0.61 on average) were 25% off, and 100% had the right sign. So rev-vdW-DF2 missed our pass mark (0.2 eV and 25%, with differences under 50% off and 85% right in sign). Trends between faces are barely tested. No measured case had a halogen, a precursor or a large ligand, or was on Mo or a compound.", "A random 75 early fragments were searched again, about three times as hard and from another seed. In rev-vdW-DF2 that found a state over 0.1 eV lower (3% of a mean formation energy) in 6 of them, by at most 0.8 eV. The larger ones among them had had about 50 to 65 starts on PET-MAD, where later ones have 112."], "adsorption_energy_eV": {"reaction": "Cl(g) → Cl*", "unpaired_electrons_in_the_gas": 1, "rev-vdW-DF2": -3.73, "r²SCAN+rVV10": -3.81, "optB88-vdW": -3.67, "RPBE": -3.22, "range": "0.59 eV, 16% of their mean size (0.14 eV without RPBE)", "signs": "agree"}, "formation_energy_eV": {"reaction": "HCl(g) → Cl* + 0.5 H2(g)", "rev-vdW-DF2": -1.45, "r²SCAN+rVV10": -1.54, "optB88-vdW": -1.47, "RPBE": -1.02, "range": "0.52 eV, 38% of their mean size (0.09 eV without RPBE)", "signs": "agree"}, "desorption": {"about": "Whole, by detailed balance with an ideal gas, assuming that every collision sticks with no barrier, on 15 sites a nm². It may react sooner. The adsorbate's atoms vibrate harmonically on a rigid slab, with imaginary modes and those under 50 cm⁻¹ raised to that, which understates the entropy of what is loosely bound.", "°C": [200, 300, 400], "rev-vdW-DF2_zero_point_change_on_adsorbing_eV": 0.03, "free_energy_of_adsorption_at_10_Pa_eV": {"rev-vdW-DF2": [-2.71, -2.5, -2.3], "r²SCAN+rVV10": [-2.8, -2.59, -2.38], "optB88-vdW": [-2.66, -2.45, -2.24], "RPBE": [-2.21, -2.0, -1.79]}, "log10_rate_constant_per_s": {"rev-vdW-DF2": [-24.8, -17.9, -13.1], "r²SCAN+rVV10": [-25.7, -18.7, -13.8], "optB88-vdW": [-24.2, -17.5, -12.7], "RPBE": [-19.4, -13.5, -9.4], "range": [6.3, 5.2, 4.4], "range_without_RPBE": [1.5, 1.2, 1.1]}}, "in_rev-vdW-DF2": {"bonded": "Cl to 1 Nb and 1 Si", "bonds_to_the_slab_Å": {"Cl1–Si(s)": [2.2], "Cl1–Nb(s)": [2.63]}, "bader_charge_e": -0.7, "work_function_eV": {"clean": 4.98, "with_it": 4.91}, "d_band_centre_of_the_bonded_atoms_when_clean_eV": 0.64, "largest_move_of_a_slab_atom_Å": 0.18, "wavenumbers_cm-1": "95 158 266", "poses_and_their_eV_above_it_on_the_structures_mesh": [["Cl to 1 Nb and 1 Si", 0.0], ["Cl to 1 Nb and 1 Si", 0.07], ["Cl to 2 Nb", 0.32]], "structure_Å": "Cl1 0.00 0.00 1.56; Nb(s) 1.29 0.32 -0.71; Si(s) -1.11 -0.96 -0.08"}, "run_times": ["a search for a fragment's poses with the learned potential PET-MAD (88 atoms): 86 s on 16 vCPUs (AMD EPYC).", "relaxations with a learned potential, and not DFT (88 atoms): 5 s on one shared H100.", "rev-vdW-DF2 relaxation of a slab, 4 runs (87 to 88 atoms): 33 to 74 s each on 16 vCPUs (AMD EPYC).", "rev-vdW-DF2 single point on a slab, with a search for lower electronic states, 3 runs (87 to 88 atoms): 16 to 271 s each on 16 vCPUs (AMD EPYC).", "r²SCAN+rVV10 single point on a slab, with a search for lower electronic states, 2 runs (87 to 88 atoms): 114 to 126 s each on 16 vCPUs (AMD EPYC).", "optB88-vdW single point on a slab, with a search for lower electronic states, 2 runs (87 to 88 atoms): 36 to 54 s each on 16 vCPUs (AMD EPYC).", "RPBE single point on a slab, with a search for lower electronic states, 2 runs (87 to 88 atoms): 31 to 54 s each on 16 vCPUs (AMD EPYC).", "rev-vdW-DF2 force constants of an adsorbate by finite differences in the DFT code (88 atoms): 122 s on 16 vCPUs (AMD EPYC)."]}